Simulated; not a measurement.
{"formula": "Sr2LaV3O9", "space_group": "C2/m", "property": "effective masses", "method": {"name": "r²SCAN+U without spin–orbit coupling or phonons, as the bare bands' conductivity masses, averaged over each edge's carriers at 300 K", "program": "The DFT code and BoltzTraP2 26.3.1", "known_error": "We have no test on magnets, whose masses depend strongly on the functional and the U."}, "notes": ["A carrier's mass is the harmonic mean over directions.", "The distance to the next band is the least at one k-point, among the states within 0.1 eV of the edge.", "The moments are held in their order, which a real crystal may have lost at 300 K. Another order, even of nearly the same energy, can halve or double a heavy mass.", "Values are capped at 50 mₑ. A heavier mass is only rough, and the interpolation's noise can make it far too light.", "These masses can depend strongly on the U, and with the same U two codes differed by a quarter in one of our tests. Real carriers in such a crystal may hop as small polarons, which are left out.", "The remaining notes are on the crystal's structure and ground state.", "In our tests on oxides, the gap in r²SCAN with a U missed measured ones by 0.5 eV on average, and was about as often too wide as too narrow.", "r²SCAN+U can choose the wrong magnetic order, or give one to a crystal that really has none.", "With a U, an order of the d orbitals can distort a crystal far more than it really does."], "caution": "Some of these results are doubtful; see the notes after them.", "values": {"electron_mass_mₑ": 1.5, "electron_masses_by_direction_mₑ": {"at 14° from [101]": 0.86, "at 20° from c": 2.3, "along b": 2.4}, "electron_density_of_states_mass_mₑ": 3.4, "effective_density_of_conduction_states_at_300_K_per_cm3": 1.6e+20, "distance_to_the_next_conduction_band_of_its_spin_eV": 0.01, "hole_mass_mₑ": 2.1, "hole_masses_by_direction_mₑ": {"along a": 0.98, "along b": 2.6, "along c": "over 50"}, "hole_density_of_states_mass_mₑ": 9.6, "effective_density_of_valence_states_at_300_K_per_cm3": 7.4e+20, "distance_to_the_next_valence_band_of_its_spin_eV": 0.01}, "structure": {"cell": {"a": 9.416, "b": 5.525, "c": 6.722, "beta": 91.05}, "sites": [["Sr", "4i", 0.3333, 0, 0.3314], ["La", "2a", 0, 0, 0], ["V", "2c", 0, 0, 0.5], ["V", "4i", 0.3329, 0, 0.8275], ["O", "2b", 0, 0.5, 0], ["O", "4e", 0.25, 0.25, 0], ["O", "4i", 0.1754, 0, 0.67], ["O", "8j", 0.0761, 0.2457, 0.3239]], "relaxed_in": "r²SCAN+U (U = 1 eV on V)", "starting_structure": "a guess, made by putting other elements into another crystal's structure, and relaxing or resizing it with learned potentials"}, "ground_state": {"method": "r²SCAN+U", "program": "dft", "energy_above_hull_meV_per_atom": 8, "magnetic_order": "antiferromagnetic"}, "notes_on_the_results": {"notes": ["Holes: 0.98 mₑ along a, 2.61 along b and 300 along c, with a harmonic mean of 2.14. Their density-of-states mass, with all bands and valleys, is 9.56 mₑ. At the edge's own wavevector, the next band of its spin lies 0.03 eV lower. Among the states within 0.1 eV of the edge, that vertical distance falls to about 0.01 eV.", "The gap of these bands, 0.41 eV, is well under HSE06's, 1.32, but HSE06 can overstate the gaps of such compounds, so either may be the nearer.", "The real crystal may be a metal, without these band edges.", "The magnetic cell is twice as large as the crystal's primitive cell. That folds the bands, so the next band can be the same one, brought from another wavevector.", "The remaining notes are on the crystal's structure and ground state.", "The crystal's relaxation began in space group P-3m1 with 15 atoms in the primitive cell, and didn't keep that symmetry."]}, "run_times": {"this_property": ["r²SCAN+U single point with band energies, 6 runs (30 atoms, 128 k-points, spin-polarised): from 41 s (bands at 43 k-points) to 2.4 min (bands at 266 k-points) on 16 vCPUs, summing to 10 min.", "BoltzTraP2, band interpolation and Boltzmann transport (30 atoms, 14 bands, 808 irreducible k-points): 35 s on 4 vCPUs (AMD EPYC).", "Together these used 2.8 vCPU-hours."]}}